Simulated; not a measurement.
{"formula": "Li2MgPdF6", "space_group": "P1", "property": "band gap", "method": {"name": "HSE06, without phonons or spin–orbit coupling, but for the values that name the coupling", "program": "dft", "known_error": "We have no test on such crystals, and in our tests on nine compounds of Pd, Pt or Ir without moments, none an oxide, fluoride or chloride, HSE06 missed the measured gap by 0.3 eV on average, either way."}, "notes": ["If this gap lies between the filled and the empty d levels of Pd, excitations within that shell can absorb light far below it.", "HSE06's band edges were sought on its k-mesh, at points where the ground state's bands lie at or near their edges, and where its own levels pointed to a narrower gap. So a place that symmetry doesn't fix is usually taken from those bands, and is only rough.", "Coordinates of k are in the reciprocal axes of the conventional cell."], "structure": {"cell": {"a": 4.878, "b": 5.212, "c": 5.438, "alpha": 111.41, "beta": 116.41, "gamma": 90.06}, "sites": [["Li", "1a", 0, 0, 0], ["Li", "1a", 0.4566, 0.5052, 0.011], ["Mg", "1a", 0.25, 0.8752, 0.5384], ["Pd", "1a", 0.7501, 0.3693, 0.5451], ["F", "1a", 0.2185, 0.7296, 0.1432], ["F", "1a", 0.2802, 0.1325, 0.9166], ["F", "1a", 0.5158, 0.6267, 0.722], ["F", "1a", 0.6654, 0.1197, 0.7129], ["F", "1a", 0.8437, 0.6271, 0.3881], ["F", "1a", 0.9796, 0.124, 0.3651]], "relaxed_in": "r²SCAN", "starting_structure": "a calculated one from the Alexandria database"}, "values": {"band_gap_eV": 3.66, "gap_type": "indirect", "valence_top_at": "zone-boundary point k = (0, 0, 0.5)", "conduction_bottom_at": "near k = (0.29, 0.5, −0.43)", "least_direct_gap_eV": 3.72, "least_direct_gap_at": "zone-boundary point k = (0, 0.5, −0.5)", "band_gap_with_spin_orbit_eV": 3.63}, "ground_state": {"method": "r²SCAN", "program": "dft", "energy_above_hull_meV_per_atom": 71, "band_gap_eV": 1.69, "magnetic_order": "none"}, "notes_on_the_results": {"notes": ["The gap with spin–orbit coupling is HSE06's, less the 0.03 eV that the coupling takes from the gap in r²SCAN on this structure."]}, "run_times": {"this_property": ["HSE06 single point with band energies (10 atoms, 100 k-points, bands at 8 k-points): 27 s on 16 vCPUs (Intel Xeon).", "r²SCAN+SOC single point with band energies (10 atoms, 100 k-points, with a search for the band edges over many further k-points): 10 s on 16 vCPUs (AMD EPYC).", "Together these used 9.9 vCPU-minutes.", "Of these, the runs added for a study of the band edges with spin–orbit coupling (methods run: r²SCAN+SOC) used 2.7 vCPU-minutes.", "A calculation may also rest on runs that weren't added for it."]}}